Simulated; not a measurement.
{"formula": "Rb6AuBr2Cl3", "space_group": "C2/m", "property": "orbital make-up of the electronic states", "method": {"name": "r²SCAN+rVV10, with Löwdin's projections of the states", "program": "our DFT code", "known_error": "In our tests on 61 crystals, our DFT code and VASP agreed within 0.05 eV on a centre and 1 point on a share nine times in ten, but another choice of orbitals often changes a share by 10 to 60% of itself, and typically moves a centre by 0.1 eV, or by 0.3 for an early metal's d and 0.7 for a metal's p."}, "notes": ["Our DFT code projects the states on free atoms' orbitals, made orthogonal by Löwdin's method, and our own script averages over energy, so counts and shares are approximate.", "A shell's centre is the mean energy of the middle 80% of its filled states, over all its element's atoms, and its marks are the means around their 10% and 90% points. Its count includes its share of the bonds, so a formally empty shell has one too.", "Energies are from the valence-band top, and states are counted down to −12 eV, or −17 for Rb 4p, Br 4p and Cl 3p. A shell may have gaps between its marks, so its centre is a mean and needn't be a level. Weight in a distant band can pull a mark far out, and the centre too.", "The shares of the highest filled and the lowest empty state are means over any states that are degenerate with them. Those within 0.3 eV can differ, since a flatter band nearby can outweigh that state.", "These states are calculated without spin–orbit coupling, which would split Au 5d, Br 4p and Rb 4p.", "The remaining notes are on the crystal's structure and ground state.", "In our tests on compounds of Rh, Ir, Pd, Pt or Au with oxygen or a halogen, the gap in r²SCAN+rVV10 was typically 30 to 50% narrower than HSE06's, which may itself be too wide."], "caution": "Some of these results are doubtful; see the notes after them.", "structure": {"cell": {"a": 20.662, "b": 4.72, "c": 9.5, "beta": 103.52}, "sites": [["Rb", "4i", 0.1641, 0, 0.5895], ["Rb", "4i", 0.1697, 0, 0.0761], ["Rb", "4i", 0.4971, 0, 0.2585], ["Au", "2a", 0, 0, 0], ["Br", "4i", 0.3336, 0, 0.6675], ["Cl", "2c", 0, 0, 0.5], ["Cl", "4i", 0.3333, 0, 0.1674]], "relaxed_in": "r²SCAN+rVV10", "starting_structure": "a calculated one from the Alexandria database"}, "values": {"filled_shells": {"Rb 4p": {"electrons_per_atom": 6.0, "centre_eV": -9.73, "lower_mark_eV": -9.8, "upper_mark_eV": -9.7}, "Au 5d": {"electrons_per_atom": 10.0, "centre_eV": -1.06, "lower_mark_eV": -1.2, "upper_mark_eV": -1.0}, "Br 4p": {"electrons_per_atom": 5.8, "centre_eV": -1.4, "lower_mark_eV": -1.7, "upper_mark_eV": -1.2}, "Cl 3p": {"electrons_per_atom": 5.8, "centre_eV": -1.9, "lower_mark_eV": -2.1, "upper_mark_eV": -1.7}}, "shares_within_0.3_eV_of_the_valence_band_top_percent": {"Br 4p": 3, "Cl 3p": 2, "Au 5d": 1, "the rest": 94}, "shares_within_0.3_eV_of_the_conduction_band_bottom_percent": {"Cl 3p": 2, "Br 4p": 1, "the rest": 97}, "shares_of_the_highest_filled_state_percent": {"Au 5d": 2, "Br 4p": 1, "Cl 3p": 1, "the rest": 96}, "shares_of_the_lowest_empty_state_percent": {"Cl 3p": 1, "Br 4p": 1, "the rest": 98}}, "ground_state": {"method": "r²SCAN+rVV10", "program": "our DFT code", "energy_above_hull_meV_per_atom": 27, "magnetic_order": "none"}, "notes_on_the_results": {"notes": ["The highest energy at which Rb 4p holds most of the states is −9.60 eV, and the next band begins 7.35 eV above that.", "The rest of the states lies in shells that aren't named, such as most elements' outer s, or in no orbital, as between the atoms. At the valence-band top and conduction-band bottom it is so large that the named shells are a poor description. Most metals' empty p shells aren't projected on, so their neighbours' counts and shares take in part of that weight."]}, "run_times": {"this_property": ["Our DFT code, r²SCAN+rVV10 single point with density of states (12 atoms, 108 k-points, 864-point k-mesh for the density of states): 1.9 min on 16 vCPUs (Intel Xeon)."]}}